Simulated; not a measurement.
{"material": "amorphous Ge₃₂Te₆₈", "family": "selector and phase-change alloys", "design": {"base": "Te", "second": "Ge", "second_percent": 32, "third": null, "third_percent": 0, "fourth": null, "fourth_percent": 0}, "nominal_atomic_percent": {"Ge": 32.0, "Te": 68.0}, "method": "One cell of this glass, which learned potentials quenched from the melt and DFT then relaxed. One cell's values scatter about the glass's. The melts were cooled under a load, which was chosen to bring six trial glasses near their measured densities. So fast a quench leaves more disorder than a real glass has, and the composition may really crystallise or unmix. VASP then calculated the cells in r²SCAN+rVV10 at one k-point, without spin. A cell counts as relaxed if no force is over 0.15 eV/Å. A learned potential proposes how the ions follow a strain or a field, and directions in which it slides are pinned. That can leave one cell's modulus a fifth too high. The moduli are Voigt's averages, an upper bound. Neighbours are counted within 0.4 Å of the sum of their covalent radii but not across four-membered rings, and their means are over the atoms. The mean bond length averages each kind of bond's median. The formation energy is from the elements' crystals and molecules, whose runs had their own cutoff and k-meshes, with no correction. The electrons' responses are plain r²SCAN's. The spectrum is of independent electrons on a finer mesh, with the empty bands raised by HSE06's shift. Tauc's line is fitted where α is 100,000 to 400,000 per cm. The index is at 1550 nm, from that spectrum alone. The index leaves out the defects' absorption, below the Tauc gap or under 0.25 eV in r²SCAN. A nearly gapless cell's index can be a fifth from the others'.", "check_against_measurements": {"summary": "Against measurements on chalcogenide films and glasses, this method's mean error, and its root-mean-square error in a change, were: density 3% low and 4% (32 cases, and 1 with no value); Young's modulus 14% low and 20% (32 cases); index 7% high and 11% (18 cases); dielectric constant κ 4% high and 24% (8 cases, and 2 with no value); Tauc gap 22% low and 29% (27 cases). Over amorphous materials of all sorts, they were 1% high and 2% for 50 bond lengths, and 1% high and 13% for 53 coordination numbers. Between like materials the Tauc gap did no better than predicting no change. There were too few cases to judge dielectric constant κ. No formation energy or thermal conductivity was compared.", "properties": {"density": {"bar": "met", "least_change_taken_as_resolved": "10%"}, "Young's modulus": {"bar": "missed, with an error in a change of 20%, against a bar of 13% and 44% for predicting no change", "least_change_taken_as_resolved": "22%"}, "refractive index": {"bar": "missed, with an error in a change of 11%, against a bar of 3.5% and 22% for predicting no change", "least_change_taken_as_resolved": "13%"}, "mean bond length": {"bar": "missed, with an error in a change of 2.7% among films, against a bar of 2% and 22% for predicting no change", "least_change_taken_as_resolved": "4%"}, "mean coordination number": {"bar": "missed, with an error in a change of 13% (15% among films), against a bar of 10% and 69% for predicting no change", "least_change_taken_as_resolved": "17%"}}, "failed": {"Tauc gap, between like materials": "an error in a change of 29%, against a bar of 9% and 24% for predicting no change"}}, "atoms_in_the_cell": {"Ge": 32, "Te": 68}, "density_g_per_cm3": 5.521, "youngs_modulus_gpa": 22.795, "mean_coordination": 2.68, "mean_bond_length_angstrom": 2.692, "formation_energy_ev_per_atom": 0.063, "refractive_index": 4.831, "tauc_gap_ev": 0.448, "bulk_modulus_gpa": 17.784, "shear_modulus_gpa": 8.86, "hse06_gap_between_levels_at_gamma_ev": 0.664, "failures": ["It gave no response to a field. The electrons didn't reach self-consistency."], "structure_from_the_learned_potential": {"cubic_cell_side_angstrom": 14.864, "positions_angstrom": {"Ge": [[7.787, 10.928, 1.415], [10.747, 13.25, 1.547], [5.237, 11.384, 13.308], [9.019, 3.485, 0.505], [2.338, 7.113, 13.298], [7.527, 14.777, 14.655], [2.062, 14.748, 4.9], [14.057, 13.576, 5.906], [11.618, 10.73, 9.762], [8.364, 7.711, 3.176], [0.348, 9.464, 13.401], [12.053, 3.291, 6.716], [1.143, 5.748, 2.645], [13.756, 14.407, 2.055], [2.988, 5.257, 4.621], [7.519, 3.368, 12.155], [12.422, 6.693, 5.933], [6.665, 14.84, 7.893], [2.518, 9.109, 1.949], [2.679, 9.311, 5.277], [8.955, 2.974, 8.706], [9.59, 7.035, 9.834], [5.193, 3.096, 0.719], [3.468, 13.363, 6.517], [11.141, 5.996, 2.339], [7.13, 6.954, 9.059], [5.808, 1.878, 10.964], [4.922, 2.245, 4.731], [3.775, 9.069, 10.755], [10.274, 0.217, 6.53], [14.764, 8.881, 10.861], [7.792, 10.084, 10.603]], "Te": [[11.674, 9.855, 12.258], [0.888, 1.331, 11.364], [6.053, 3.651, 8.513], [1.122, 1.994, 14.811], [8.93, 13.883, 3.331], [7.05, 8.467, 1.048], [13.548, 9.878, 8.137], [13.612, 11.65, 13.192], [11.805, 0.601, 0.654], [5.356, 4.515, 3.472], [13.449, 2.734, 12.045], [5.789, 9.308, 8.944], [8.146, 0.625, 9.989], [14.545, 6.473, 7.396], [5.226, 0.934, 13.575], [0.582, 8.757, 3.684], [8.601, 8.149, 12.117], [3.584, 13.398, 12.548], [9.65, 11.717, 14.638], [7.409, 12.476, 7.177], [14.352, 5.84, 0.057], [13.093, 5.259, 3.84], [14.668, 3.764, 6.593], [14.198, 0.977, 4.453], [11.516, 13.309, 10.229], [9.45, 9.998, 8.546], [4.172, 14.775, 8.615], [7.253, 12.35, 11.621], [0.329, 14.604, 8.024], [10.793, 8.602, 2.639], [5.668, 12.997, 5.066], [9.606, 4.448, 10.927], [12.89, 6.975, 11.349], [3.523, 7.133, 6.445], [13.691, 8.455, 0.475], [0.905, 12.383, 4.277], [5.505, 5.533, 10.545], [13.724, 4.649, 10.027], [4.209, 10.388, 3.438], [14.259, 13.104, 10.324], [11.614, 4.692, 0.133], [6.883, 5.913, 6.66], [2.211, 10.705, 14.815], [1.087, 14.183, 0.677], [12.836, 12.051, 2.567], [2.983, 3.071, 6.265], [7.41, 1.756, 1.888], [1.95, 7.234, 10.278], [5.748, 12.483, 0.927], [6.961, 4.867, 14.262], [8.801, 11.173, 3.853], [3.358, 6.721, 1.25], [9.339, 1.66, 13.257], [1.661, 3.045, 2.456], [10.415, 5.32, 6.914], [2.435, 11.307, 10.894], [2.576, 10.945, 7.349], [2.709, 3.38, 10.949], [11.635, 12.812, 6.235], [7.231, 1.661, 5.909], [4.017, 0.337, 3.106], [2.947, 4.472, 13.479], [11.308, 1.857, 4.585], [11.993, 9.253, 5.757], [11.598, 1.541, 8.559], [4.868, 7.999, 12.832], [7.311, 8.533, 5.376], [8.806, 5.122, 3.122]]}}, "structure_relaxed_by_dft": {"cubic_cell_side_angstrom": 14.901, "positions_angstrom": {"Ge": [[7.795, 11.095, 1.406], [10.865, 13.325, 1.592], [5.365, 11.46, 13.326], [9.015, 3.417, 0.545], [2.23, 6.942, 13.336], [7.569, 14.76, 14.647], [2.087, 14.534, 4.779], [14.143, 13.608, 5.964], [11.613, 10.815, 9.874], [8.368, 7.782, 3.181], [0.449, 9.606, 13.476], [12.085, 3.313, 6.67], [0.882, 5.615, 2.237], [13.959, 14.358, 2.058], [2.725, 4.911, 4.519], [7.659, 3.383, 12.218], [12.432, 6.825, 5.905], [6.705, 0.026, 7.893], [2.647, 8.912, 2.04], [2.816, 9.206, 5.417], [9.102, 3.1, 8.687], [9.722, 7.174, 9.856], [5.169, 3.076, 0.542], [3.52, 13.429, 6.594], [11.153, 6.061, 2.283], [7.099, 7.138, 9.154], [5.91, 2.005, 10.944], [4.97, 2.154, 4.754], [3.71, 9.053, 10.871], [10.308, 0.276, 6.555], [14.694, 8.909, 10.901], [7.805, 10.233, 10.684]], "Te": [[11.628, 9.965, 12.385], [0.816, 1.432, 11.284], [6.085, 3.829, 8.501], [1.008, 1.766, 14.636], [9.045, 14.042, 3.341], [6.996, 8.617, 1.09], [13.576, 9.96, 8.246], [13.628, 11.73, 13.288], [12.051, 0.539, 0.619], [5.2, 4.414, 3.458], [13.489, 2.886, 12.126], [5.717, 9.484, 9.08], [8.207, 0.749, 9.951], [14.559, 6.592, 7.407], [5.292, 0.94, 13.456], [0.75, 8.526, 3.81], [8.558, 8.213, 12.13], [3.566, 13.341, 12.561], [9.736, 11.809, 14.698], [7.369, 12.515, 7.213], [14.289, 5.891, 14.705], [13.121, 5.36, 3.807], [14.693, 3.882, 6.624], [14.549, 0.9, 4.426], [11.578, 13.406, 10.328], [9.444, 10.103, 8.605], [4.211, 14.892, 8.671], [7.361, 12.543, 11.67], [0.293, 14.675, 8.103], [10.766, 8.664, 2.605], [5.659, 13.115, 5.08], [9.676, 4.566, 10.936], [12.758, 7.021, 11.376], [3.48, 6.803, 6.617], [13.912, 8.486, 0.658], [0.863, 12.183, 4.325], [5.482, 5.636, 10.616], [13.684, 4.747, 10.033], [4.589, 9.699, 3.573], [14.324, 13.158, 10.389], [11.604, 4.633, 0.124], [6.386, 6.179, 6.668], [2.37, 10.678, 0.181], [1.212, 14.046, 0.609], [12.922, 12.061, 2.655], [2.947, 2.797, 6.24], [7.319, 1.698, 1.84], [1.853, 7.274, 10.24], [5.741, 12.647, 0.888], [7.012, 4.886, 14.301], [8.712, 11.327, 3.872], [3.324, 6.564, 1.098], [9.451, 1.72, 13.3], [1.36, 2.969, 2.264], [10.476, 5.397, 6.984], [2.24, 11.216, 11.109], [2.647, 10.996, 7.398], [2.684, 3.439, 10.809], [11.696, 12.894, 6.317], [7.313, 1.641, 5.903], [4.023, 0.309, 3.067], [2.979, 4.33, 13.388], [11.372, 1.85, 4.593], [12.02, 9.388, 5.834], [11.63, 1.666, 8.605], [4.716, 7.978, 12.991], [7.622, 8.653, 5.51], [8.837, 5.185, 3.141]]}}, "run_times": ["melt and quench on a learned NEP in LAMMPS, and an anneal on PET-MAD-S 1.6, 6 runs (100 atoms): 1,688 to 1,781 s each on 4 vCPUs (AMD EPYC).", "r²SCAN+rVV10 relaxation in VASP, 6 runs (100 atoms): 797 to 2,290 s each on 16 vCPUs (AMD EPYC, Intel Xeon).", "r²SCAN response to a field in VASP, with no result, 2 runs: 4,259 to 9,806 s each on 16 vCPUs (AMD EPYC, Intel Xeon).", "r²SCAN+rVV10 elastic constants in VASP, 6 runs (100 atoms): 822 to 1,827 s each on 16 vCPUs (AMD EPYC, Intel Xeon).", "HSE06 levels in VASP, 4 runs (100 atoms): 143 to 244 s each on 16 vCPUs (AMD EPYC, Intel Xeon).", "r²SCAN optical spectrum in VASP, 4 runs (100 atoms): 367 to 721 s each on 16 vCPUs (AMD EPYC, Intel Xeon).", "r²SCAN response to a field in VASP, 2 runs (100 atoms): 1,890 to 2,970 s each on 16 vCPUs (AMD EPYC, Intel Xeon).", "r²SCAN+rVV10 force constants in VASP, 2 runs (100 atoms): 653 to 911 s each on 16 vCPUs (AMD EPYC, Intel Xeon)."]}